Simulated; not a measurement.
{"formula": "PtS", "space_group": "P4_2/mmc", "property": "relaxed structure and ground state", "method": {"name": "HSEsol", "program": "dft", "in_general": "The crystal is relaxed with density functional theory in a plane-wave PAW code, using HSEsol, a hybrid of PBEsol with a quarter of exact exchange at short range, with spin. DFT starts from a learned potential's guess (PET-MAD or PET-OMat) where that lies near the starting structure, and from the starting structure too where the guess goes far. A few collinear magnetic orders are tried wherever a moment survives, and the relaxation keeps the starting symmetry unless such an order lowers it. All this is at 0 K, for perfectly ordered crystals, without zero-point energy, spin–orbit coupling, a Hubbard U or long-range dispersion forces. Here r²SCAN relaxes each crystal first and searches its magnetic orders. HSEsol then relaxes it again on a coarser k-mesh, and its energy is corrected to the usual mesh by the change that r²SCAN shows between the two. In HSE06, where we tested it, that leaves an error of about 2 meV per atom in an insulator, and up to 20 in a metal. Where both functionals give a crystal no moments and a gap of over 0.15 eV, and r²SCAN shows that the coarser mesh displaces its structure, that is corrected in the same way.", "caveats": ["HSEsol keeps HSE06's screening length, which HSE06's authors chose partly by its agreement with 13 solids' measured band gaps, and this crystal may have been among them."]}, "values": {"volume_Å3_per_atom": 18.19, "density_g_per_cm3": 10.37, "formation_energy_eV_per_atom": -0.647, "band_gap_eV": 1.65, "least_direct_gap_eV": 1.86, "magnetic_order": "none"}, "structure": {"cell": {"a": 3.472, "c": 6.033}, "sites": [["Pt", "2c", 0, 0.5, 0], ["S", "2e", 0, 0, 0.25]], "relaxed_in": "HSEsol", "starting_structure": "a measured one from the Crystallography Open Database", "before_relaxation": {"space_group": "P4_2/mmc", "cell": {"a": 3.47, "c": 6.1}, "sites": [["Pt", "2c", 0, 0.5, 0], ["S", "2e", 0, 0, 0.25]]}}, "measured": ["Measured at an unlisted temperature: a = 3.470 Å and c = 6.100 Å (Bannister, Mineralogical Magazine and Journal of the Mineralogical Society, 1932; COD 1011334). Cells that old were often given in kX units, and so may be 0.2% too short. The relaxed volume is 1.0% smaller."], "notes_on_the_results": {"notes": ["Relaxed PtS: space group P4_2/mmc, 4 atoms in the primitive cell, 18.19 Å³ per atom, 10.37 g/cm³", "Neighbours: Pt has 4 S at 2.30 Å [PtS₄ square, angles 82 to 98°]. S has 4 Pt at 2.30 Å. The shortest Pt–Pt distance is 3.47 Å.", "Formation energy: −0.647 eV per atom, from fcc Pt (space group Fm-3m, ferromagnetic in the lowest state that our search found in HSEsol, unlike the real metal) and orthorhombic S₈ (space group Fddd).", "Magnetism: no moments. No lower state with moments came from a search in r²SCAN, or from a start with high spins in HSEsol.", "r²SCAN had relaxed the crystal to 18.67 Å³ per atom.", "Band gap (HSEsol): 1.65 eV, indirect, from M to a point near k = (0.25, 0, 0.5). The least direct gap is 1.86 eV, at M. On this structure r²SCAN's gap is 0.94 eV, and direct. Here k is in the reciprocal axes of the conventional cell."]}, "run_times": {"this_calculation": ["r²SCAN single point, 5 runs (4 atoms): from 2 s (128 k-points) to 7 s (128 k-points, spin-polarised) on 4 vCPUs, summing to 24 s.", "r²SCAN relaxation (4 atoms, 294 k-points, 4 steps): 9 s on 4 vCPUs (Intel Xeon).", "HSEsol single point, 4 runs (4 atoms, 128 k-points): from 8 s to 15 s (spin-polarised) on 16 vCPUs (AMD EPYC), summing to 46 s.", "PBEsol+U single point (4 atoms, 75 k-points, spin-polarised): 5 s on 4 vCPUs (AMD EPYC).", "HSEsol relaxation (4 atoms, 128 k-points, 4 steps): 23 s on 16 vCPUs (AMD EPYC).", "r²SCAN single point with band energies, 3 runs (4 atoms, 294 k-points): from 2 s (bands at 18 k-points) to 5 s (bands at 165 k-points) on 4 vCPUs (AMD EPYC), summing to 9 s.", "HSEsol single point with band energies (4 atoms, 216 k-points, bands at 2 k-points): 21 s on 16 vCPUs (AMD EPYC).", "Together these used 27 vCPU-minutes."]}}